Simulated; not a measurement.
{"formula": "KTl3In2Cl6", "space_group": "C2/m", "property": "band gap", "method": {"name": "HSE06, without phonons or spin–orbit coupling, but for the values that name the coupling", "program": "dft", "known_error": "In our tests on 150 semiconductors to which it gave 1 to 4 eV, HSE06 missed the measured gap by 0.3 eV on average, and was up to about 1 eV too narrow in ionic ones."}, "notes": ["The change that spin–orbit coupling makes to the gap is from HSE06 made self-consistent with it.", "In our tests on five halides of Tl or Pb, HSE06's gap with the coupling was 0.4 to 1.0 eV narrower than the measured one.", "Coordinates of k are in the reciprocal axes of the conventional cell."], "structure": {"cell": {"a": 7.792, "b": 13.376, "c": 7.713, "beta": 109.25}, "sites": [["K", "2a", 0, 0, 0], ["Tl", "2d", 0, 0.5, 0.5], ["Tl", "4h", 0, 0.1694, 0.5], ["In", "4g", 0, 0.3343, 0], ["Cl", "4i", 0.239, 0, 0.7461], ["Cl", "8j", 0.2418, 0.1639, 0.2394]], "relaxed_in": "r²SCAN+rVV10", "starting_structure": "a calculated one from the Alexandria database"}, "values": {"band_gap_eV": 2.85, "gap_type": "indirect, but nearly direct", "valence_top_at": "zone-boundary point k = (0, 1, 0)", "conduction_bottom_at": "zone-boundary point k = (0.5, 0.5, −0.5)", "least_direct_gap_eV": 2.86, "least_direct_gap_at": "zone-boundary point k = (0.5, 0.5, −0.5)", "band_gap_with_spin_orbit_eV": 2.73, "gap_type_with_spin_orbit": "direct, or nearly so", "least_direct_gap_with_spin_orbit_eV": 2.73}, "ground_state": {"method": "r²SCAN+rVV10", "program": "dft", "energy_above_hull_meV_per_atom": 67, "band_gap_eV": 2.34, "band_gap_with_spin_orbit_eV": 2.21, "magnetic_order": "none"}, "run_times": {"this_property": ["HSE06 single point with band energies, 2 runs (12 atoms): 9 s (12 k-points, bands at 1 k-point) and 30 s (3×3×3 k-mesh, bands at 4 k-points) on 16 vCPUs.", "HSE06+SOC single point with band energies (12 atoms, 12 k-points, bands at 1 k-point): 97 s on 16 vCPUs (Intel Xeon).", "Together these used 36 vCPU-minutes."]}}